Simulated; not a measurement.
{"formula": "Mo", "space_group": "Im-3m", "property": "the elastic constants, and the bulk, shear and Young's moduli", "method": {"name": "small strains, starting from the crystal as relaxed in revPBE", "program": "our DFT code", "run_in": "revPBE", "as_run": ["Our DFT code strained the relaxed crystal, in revPBE."], "in_general": "The cell is strained slightly along each independent direction, its atoms are relaxed, and the elastic constants are read from the stresses, in the ground state's own method and magnetic order. The moduli are Hill's means for a dense polycrystal at 0 K. They say how a perfect crystal gives at first, and nothing of when it yields or breaks. Our DFT code, VASP or ABINIT gives the forces and stresses, and our own scripts fit the constants to them. Outside our DFT code they also relax the atoms, and they correct VASP's stress for its cutoff."}, "notes": ["Our DFT code strained the relaxed crystal, in revPBE."], "structure": {"cell": {"a": 3.171}, "sites": [["Mo", "2a", 0, 0, 0]], "relaxed_in": "revPBE", "starting_structure": "a measured one from the Crystallography Open Database"}, "values": {"bulk_modulus_in_GPa": 254, "shear_modulus_in_GPa": 116, "Young's_modulus_in_GPa": 303}, "notes_on_the_results": {"notes": ["Elastic constants in GPa (atoms relaxed under strains of about 2%): C₁₁ = 453, C₁₂ = 154, C₄₄ = 98.6.", "A polycrystal, by Hill's mean: bulk modulus 254 GPa, shear modulus 116 GPa, Young's modulus 303 GPa, Poisson's ratio 0.30."]}, "run_times": {"this_calculation": ["Our DFT code, revPBE relaxation in a fixed cell for the elastic constants, 2 runs (1 atom, 30×30×30 k-mesh, 1 step): 6 to 7 s each on 4 vCPUs (AMD EPYC)."]}}